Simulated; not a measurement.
{"formula": "TbAu2Si2", "space_group": "I4/mmm", "property": "plasma frequency and Fermi velocity", "method": {"name": "r²SCAN", "program": "Our DFT code and BoltzTraP2 26.3.1", "known_error": "In our tests on 28 metals, its plasma frequencies missed the measured ones by 13% in the median and were mostly too high, most of all in the magnets Fe and FeSn, at 1.7 and 2.6 times the measured."}, "notes": ["BoltzTraP2 interpolated the bands from 210 irreducible k-points. The sums over the Fermi surface are at 300 K, without spin–orbit coupling. The plasma frequency is Drude's, unscreened. All electrons are taken to have one mean free path λ, which isn't calculated. Correlations that make electrons heavier are left out.", "The remaining notes are on the crystal's structure and ground state.", "Tb is calculated as trivalent, with its 4f electrons held in the core, so their moment and levels are left out. Its PAW file is pslibrary's, regenerated with an added f projector that was set by agreement with VASP.", "The ground state's values with spin–orbit coupling are our DFT code's without it, plus the changes that VASP finds in r²SCAN, since our DFT code can't add it with our PAW files that hold 4f electrons in the core."], "values": {"plasma_frequency_eV": 5.03, "rms_fermi_velocity_1e5_m_per_s": 8.5, "resistivity_times_mean_free_path_1e-16_ohm_m2": 17.3, "lowest_plasma_frequency_eV": 4.88, "highest_plasma_frequency_eV": 5.1, "resistivity_times_mean_free_path_along_best_axis_1e-16_ohm_m2": 15.9, "resistivity_times_mean_free_path_along_worst_axis_1e-16_ohm_m2": 18.0}, "structure": {"cell": {"a": 4.248, "c": 10.176}, "sites": [["Tb", "2a", 0, 0, 0], ["Au", "4d", 0, 0.5, 0.25], ["Si", "4e", 0, 0, 0.3874]], "relaxed_in": "r²SCAN", "starting_structure": "a calculated one from the Materials Project"}, "ground_state": {"method": "r²SCAN", "program": "our DFT code", "energy_above_hull_meV_per_atom": 1, "magnetic_order_without_4f_moments": "none"}, "notes_on_the_results": {"notes": ["The plasma frequency is 5.10 eV in the ab plane and 4.88 along c, with a root mean square of 5.03. On their own k-mesh, these sums have 0.25 states per eV and atom at the Fermi level.", "The resistivity times λ is 18.0 × 10⁻¹⁶ Ω m² in the ab plane and 15.9 along c, with a harmonic mean of 17.3."]}, "run_times": {"this_property": ["Our DFT code, r²SCAN single point with band energies, 3 runs (5 atoms, 512 k-points): from 13 s (bands at 89 k-points) to 20 s (bands at 320 k-points) on 4 vCPUs (AMD EPYC), summing to 49 s.", "BoltzTraP2, band interpolation and Boltzmann transport, 2 runs (5 atoms, 3 bands): 9 s (210 irreducible k-points) and 11 s (89 irreducible k-points) on 4 vCPUs (AMD EPYC).", "Together these used 4.6 vCPU-minutes."]}}